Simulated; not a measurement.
{"formula": "Zr3Sb", "space_group": "I-4", "property": "Mössbauer parameters", "of": {"nucleus": "121Sb"}, "method": {"name": "r²SCAN", "program": "dft", "known_error": "In our tests its isomer shifts missed 16 measured ones by 0.5 mm/s on average, and its quadrupole couplings missed 83 measured ones of various elements, three of them Sb's, by 10% in the median."}, "notes": ["The parameters are for atoms at rest. Velocities are for the γ ray of 37.13 keV. The coupling is eQVzz, for the ground level's tabulated quadrupole moment Q of −543 mb (Stone, IAEA, INDC(NDS)-0833, 2021).", "The isomer shift is against InSb, from the density at the nucleus by a straight line that is fitted to the measured shifts of 16 sites. In our tests that line put InSb itself at +0.47 mm/s, and not at zero. How well it ranks similar crystals hasn't been tested.", "Spin–orbit coupling is left out, which can move the gradients at and beside Sb. In our tests it moved some heavy elements' by next to nothing, and Bi's in Bi₂Se₃ by over half."], "caution": "The crystal's structure or ground state is in some doubt; see the notes after the results.", "values": {"sites": {"Sb": {"isomer_shift_mm_per_s": 2.2, "quadrupole_coupling_mm_per_s": -2.43, "Vzz_1e21_V_per_m2": 5.54, "asymmetry": 0.08, "Vzz_axis": "at 80° to its shortest bond (to Zr)"}}}, "structure": {"cell": {"a": 11.403, "c": 5.71}, "sites": [["Zr", "8g", 0.0257, 0.1423, 0.2243], ["Zr", "8g", 0.0804, 0.6063, 0.039], ["Zr", "8g", 0.1835, 0.7158, 0.4881], ["Sb", "8g", 0.0362, 0.21, 0.7217]], "relaxed_in": "r²SCAN", "starting_structure": "a calculated one from the Materials Project"}, "ground_state": {"method": "r²SCAN", "program": "dft", "energy_above_hull_meV_per_atom": 0, "magnetic_order": "none"}, "notes_on_the_results": {"notes": ["By Löwdin's projections, Sb's valence shell holds 1.46 s and 3.78 p electrons, of which the p orbital along the axis of Vzz holds 1.25 electrons, and the two across it 1.27 each on average. These counts move charge from anions to cations, so they compare only between sites with like neighbours, and to about 0.03 electron. In our tests an imbalance of under 0.2 electron followed the gradient poorly. In a few test crystals an s electron was worth about −19 mm/s of shift, and a p electron +1.", "The remaining notes are on the crystal's structure and ground state.", "Only estimates put some other structures of this formula higher, so one may still be lower. They rest partly on a stored DFT result in the DFT code's r²SCAN+rVV10, shifted by a fit to the scale of the DFT code's r²SCAN, and partly on a structure that a learned potential relaxed, and DFT didn't."]}, "run_times": {"this_property": ["r²SCAN single point with electric field gradients, 2 runs (16 atoms): 18 s (320 k-points) and 29 s (648 k-points) on 16 vCPUs (AMD EPYC).", "r²SCAN single point (16 atoms, 320 k-points): 27 s on 16 vCPUs (AMD EPYC).", "Together these used 20 vCPU-minutes."]}}